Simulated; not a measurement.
{"material": "amorphous Al₆₆La₂₂Y₁₂ oxide", "nominal_atomic_percent": {"Al": 26.4, "La": 8.8, "O": 60.0, "Y": 4.8}, "how_its_cells_were_made": "The learned potential PET-MAD-S 1.6 cooled 6 melts of about 100 atoms (starting temperature 3400 to 4000 K) at 75 to 89 K/ps, with its pressure corrected to DFT's, to 45% of their starting temperature, and then to 300 K in a few ps. VASP, in r²SCAN+rVV10 without spin, then relaxed each glass's atoms and volume at 0 K. Springs kept the hot anions from pairing. So fast a quench leaves more disorder than a real glass has, and the composition may really crystallise or unmix.", "cells": 6, "density": {"method": "The volume that VASP's r²SCAN+rVV10 gave after the learned potential's quench.", "known_error": "It was 4% from the measured density (root mean square) in 45 oxide glasses and dense films.", "g_per_cm3": 4.22}, "thermal_conductivity": {"method": "Calculated by the harmonic theory of Allen and Feldman, in r²SCAN+rVV10 without spin, by our plane-wave PAW DFT code. That relaxed each cell's atoms again at its volume, to 0.003 eV/Å, and found its force constants by perturbation theory, at 500 eV and Γ. They were interpolated to 4×4×4 wavevectors, with the long-ranged forces of the Born charges. A mode's diffusivity sums its couplings to the others by the heat flux, and we gave that sum's delta function a Gaussian's standard deviation of 1.2 to 1.3 meV, which is four spacings of the lower half of the modes. The modes have Bose–Einstein statistics, and the structure is frozen at every temperature. Anharmonicity, the long free paths of sound waves, any electrons' heat and a film's interfaces are left out.", "known_error": "It usually reads low, and it failed its check on films. For about 55 bulk oxide glasses at room temperature, it gave a median 0.8 of the measured value, and 0.65 to 1.1 for eight in ten. About a quarter of those were measured as diffusivities, which we multiplied by our own heat capacities. For 19 oxide and nitride films the median was 0.8 too, but that range was 0.5 to 1.6, and it predicted the changes between one laboratory's films no better than assuming none. In–Zn and In–Ga–Zn oxides read 0.45 to 0.75, and no oxide of Hf or Zr could be checked. Other temperatures are nearly unchecked, and the cold values can be much lower still, as Si₃N₄'s was at 100 K.", "numerical_tests": "In tests on three to fourteen oxide cells each, other k-points, a higher cutoff or HSE06 moved the value at 300 K by under 2%. Twice the atoms moved Al₂O₃'s by 2%, and SiO₂'s by −1 ± 8%. VASP's force constants, with our own sum, agreed within 3% in two cells.", "cautions": ["Some of these results are doubtful; see the notes after them."], "at_300_k_w_per_m_k": 0.902, "its_standard_error_over_the_cells": 0.02, "by_cell_at_300_k_w_per_m_k": {"1": 0.941, "2": 0.916, "3": 0.843, "4": 0.872, "5": 0.868, "6": 0.973}, "thermal_diffusivity_at_300_k_mm2_per_s": 0.404, "by_temperature_w_per_m_k": {"100 K": 0.414, "150 K": 0.598, "200 K": 0.733, "250 K": 0.831, "300 K": 0.902, "400 K": 0.993, "500 K": 1.05, "600 K": 1.08}, "notes_on_the_results": {"cautions": ["In cell 5, some interpolated modes away from Γ are imaginary, and are left out."]}}, "minimum_thermal_conductivity": {"method": "Cahill and Pohl's formula, for comparison, with the speeds of sound from Voigt's averages of VASP's r²SCAN+rVV10 elastic constants. For those a learned potential proposed how the ions follow a strain.", "known_error": "For about 75 oxides and nitrides, the value at 300 K was a median 1.0 times the measured one, and 0.7 to 1.6 for eight in ten. Such cells' Young's moduli average about a fifth under the measured ones, so the speeds are probably a tenth low.", "longitudinal_and_transverse_speeds_km_per_s": [5.93, 3.13], "at_300_k_w_per_m_k": 1.1, "at_high_temperature_w_per_m_k": 1.2}, "thermodynamics": {"method": "Our harmonic sums over the same r²SCAN+rVV10 modes of our DFT code, at constant volume.", "known_error": "They weren't checked against measurements. They leave out anharmonicity, expansion, the glass transition and the configurational entropy.", "heat_capacity_j_per_g_k": {"100 K": 0.201, "150 K": 0.311, "200 K": 0.402, "250 K": 0.474, "300 K": 0.529, "400 K": 0.603, "500 K": 0.647, "600 K": 0.675}, "vibrational_entropy_at_300_k_j_per_k_and_mole_of_atoms": 17.5, "zero_point_energy_mev_per_atom": 78.3}, "vibrations": {"method": "Our sums over the same harmonic r²SCAN+rVV10 modes and Allen–Feldman diffusivities of our DFT code, with the cells pooled. A participation ratio is 1 where all atoms share a mode's energy equally.", "known_error": "They weren't checked against measurements. In four cells of various glasses, VASP's wavenumbers agreed within about 5 cm⁻¹ (root mean square). So small a cell describes the lowest band poorly, and overstates a localised mode's participation ratio.", "columns": ["per cent of the modes", "their mean diffusivity in mm²/s", "per cent of the conductivity at 300 K", "their mean participation ratio at Γ", "per cent of the infrared intensity at Γ, by the Born charges of every cell"], "by_wavenumber_per_cm": {"0 to 50": [1.3, 1.034, 4.7, 0.11, 0.1], "50 to 100": [5.9, 0.556, 11.4, 0.16, 1.2], "100 to 150": [7.6, 0.485, 12.5, 0.27, 2.6], "150 to 200": [8.0, 0.449, 11.8, 0.41, 3.6], "200 to 250": [8.0, 0.421, 10.7, 0.47, 3.9], "250 to 300": [7.5, 0.405, 9.2, 0.47, 4.9], "300 to 350": [7.4, 0.399, 8.5, 0.47, 6.4], "350 to 400": [7.0, 0.404, 7.6, 0.45, 7.1], "400 to 450": [6.6, 0.381, 6.3, 0.43, 7.1], "450 to 500": [5.6, 0.367, 4.8, 0.39, 6.3], "500 to 550": [4.6, 0.318, 3.1, 0.35, 5.2], "550 to 600": [3.9, 0.245, 1.9, 0.29, 4.6], "600 to 650": [4.5, 0.229, 1.8, 0.27, 6.3], "650 to 700": [4.3, 0.226, 1.5, 0.26, 8.8], "700 to 750": [4.1, 0.206, 1.2, 0.22, 8.2], "750 to 800": [4.5, 0.203, 1.1, 0.2, 9.6], "800 to 850": [4.1, 0.23, 1.0, 0.19, 6.5], "850 to 900": [2.9, 0.217, 0.6, 0.15, 4.3], "900 to 950": [1.8, 0.171, 0.3, 0.08, 2.4], "950 to 1000": [0.5, 0.075, 0.0, 0.03, 0.8]}}, "dielectric_response": {"method": "Perturbation theory in r²SCAN+rVV10 by our DFT code, on a shifted 2×2×2 mesh, with the ions' part from the harmonic modes at Γ. One soft mode can dominate that part in a cell, so these are medians over every cell.", "known_error": "These weren't themselves checked against measurements. In 356 oxide cells both constants were a median 2% above those of a method in VASP, whose static constant erred by about 25% against measured oxides. That one was 1.6 to 1.8 times too high for five of nine films with much La or Zr, and only 0.4 to 0.6 of the four highest measured constants, those of Nb₂O₅, SrTa₂O₆, LaLuO₃ and a bismuth borate.", "electronic_dielectric_constant": 3.21, "static_dielectric_constant": 12.5, "mean_born_charges_e": {"Al": 2.68, "La": 3.93, "O": -2.04, "Y": 3.63}}, "run_times": ["r²SCAN+rVV10 relaxation, perturbation theory with a field and Allen–Feldman sums in our DFT code, 6 runs (100 atoms): 437 to 506 s each on 16 vCPUs (AMD EPYC)."]}